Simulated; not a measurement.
{"material": "amorphous SiO₂/largely crystalline HfO₂ with an oxide layer of 75% Ge and 25% In", "family": "dipole layers between amorphous silica and largely crystalline hafnia", "design": {"dopant": "In", "codopant": "Ge", "share": 75}, "added_cations_1e14_per_cm2": {"Ge": 5.44, "In": 1.81}, "method": "Learned potentials made this structure. NEP89 quenched the two films, and PET-MAD relaxed them, and then, with every mass set to 25 u, melted the middle of the stack at 5000 K, held it at 3200 K for 4.5 ps, cooled it to 1400 K in 9 ps and then to 100 K, and relaxed it. r²SCAN at 500 eV (PAW, Γ point, dipole correction) then relaxed it for up to 12 steps, towards 0.12 eV/Å. Atoms tagged 0 stayed where the potentials put them, and those tagged 2 moved as one body. The undoped stacks' and crystalline oxides' values were calculated beforehand in the DFT code, with the same PAW files. A threshold shift is the vacuum step of a blank, which is the same stack with a layer of HfO₂, less this stack's.", "check_against_measurements": "This method missed its check: for six elements, differences between mean shifts were 0.32 V off, where 0.25 was allowed and predicting no change gives 0.44. That supports a large change's direction, and not its size. The other quantities are unchecked. No measured shift was compared for Ge. No measured shift was compared for In.", "limits": "There is no silicon channel, gate metal or fixed charge, and the layer was put at the interface by hand. The potentials have no explicit long-range electrostatics. PET-MAD's energies favour large dipoles more than r²SCAN's do, so it probably exaggerates differences between layers. The slab's free faces can set its gap. The melt's height is fixed by an assumed volume for each oxide, which the added thickness mostly repeats.", "note": "This is one small glass. Its step scatters from glass to glass by 0.6 to 1.2 V, depending on the layer, so only the mean of many is a prediction. A state's shares are as the DFT code divides it among the atoms, and another division would give other shares.", "zero_of_the_shifts": "The blank only adds HfO₂ to HfO₂, which should shift nothing, yet its vacuum step lies 0.26 ± 0.05 V from that of the stack with no layer, for an unknown cause. So the zero of these shifts is unsure by about that much, and those from the blank were mostly more negative than the measured ones. This layer's mean shift is negative from the blank and positive from the stack with no layer, so the calculation doesn't show which way it moves a threshold.", "threshold_shift_of_all_cells_V": {"mean": -0.107, "standard_error": 0.071, "cells": 124, "mean_from_the_stack_with_no_layer": 0.168}, "r2SCAN": {"vacuum_step_hafnia_less_silica_eV": -2.235, "slab_gap_eV": 3.404, "highest_filled_state_shares": {"O": 0.94, "Si": 0.01, "Hf": 0.04, "In": 0.01, "Ge": 0.0}, "lowest_empty_state_shares": {"O": 0.55, "Si": 0.0, "Hf": 0.08, "In": 0.21, "Ge": 0.16}, "threshold_shift_V": 0.591, "largest_force_left_eV_per_angstrom": 0.114, "dopants": {"Ge": {"effective_coordination_number": 4.23, "oxygen_bond_angstrom": 1.786, "share_of_its_oxygens_on_Si": 0.18, "share_of_its_oxygens_on_Hf": 0.68}, "In": {"effective_coordination_number": 4.17, "oxygen_bond_angstrom": 2.084, "share_of_its_oxygens_on_Si": 0.12, "share_of_its_oxygens_on_Hf": 0.62}}, "Si_O_Si_bridges": 45, "oxygens_on_one_Si": 6, "O_O_bonds": 0}, "structure_from_the_learned_potentials": {"cell_angstrom": [10.5, 10.5, 29.0], "elements": "O Si Si O O Si Si O O Si O O Si O O O O O Si O O O O O O O O O Si O O Si O O O Si Si O O O Si O O O Si O O Si O O Si Si Si O Si O O O O Si O O Si Si Si O Si Si O O O O O O Hf O Hf Hf O O O O Hf Hf O Hf O O O O O O Hf Hf O O Hf Hf O O Hf O O Hf Hf O O O O Hf Hf O O Hf O O Hf O O O O O Hf O O Hf O Hf O Hf O O O O Hf O O O Hf O O O O Hf O O O O O O O O O In O O Ge O In Ge O Ge Ge Ge Ge O O", "tags": "01110100000101101000111101010101000000001111011110100011100101011101100111221122212122111222121122112212222111121121112212121211122222121122112111111111111111111111111", "positions_angstrom": [[0.079, 10.281, 7.648], [5.773, 3.551, 13.68], [8.279, 3.352, 11.682], [0.706, 3.664, 9.773], [1.404, 2.57, 7.444], [6.775, 2.909, 9.156], [5.028, 10.358, 7.012], [2.867, 2.865, 5.334], [10.083, 4.404, 7.668], [9.795, 4.608, 6.056], [2.537, 8.238, 8.416], [6.854, 1.368, 9.625], [1.362, 2.436, 5.823], [8.566, 8.067, 11.34], [4.656, 1.045, 10.921], [9.0, 10.304, 5.489], [9.453, 4.327, 12.133], [5.268, 10.115, 8.592], [1.043, 3.939, 8.244], [8.203, 4.44, 5.705], [8.443, 9.227, 9.071], [6.544, 7.295, 9.696], [8.696, 1.788, 11.972], [0.393, 8.76, 10.094], [4.459, 1.349, 6.709], [0.801, 2.04, 11.89], [0.972, 0.906, 5.432], [4.201, 8.111, 10.838], [0.024, 10.211, 6.011], [0.273, 7.306, 12.323], [4.045, 9.175, 6.479], [4.447, 2.67, 11.039], [6.815, 3.069, 7.488], [0.403, 8.743, 5.489], [2.076, 5.134, 7.849], [9.358, 0.05, 8.7], [3.682, 5.298, 8.071], [0.218, 3.483, 5.296], [10.279, 6.094, 5.606], [7.656, 1.917, 5.37], [5.131, 6.804, 10.374], [8.28, 6.114, 14.765], [7.128, 3.609, 12.815], [2.93, 2.981, 10.67], [0.621, 7.326, 6.23], [4.256, 5.682, 9.568], [4.637, 3.228, 12.566], [5.751, 0.263, 10.01], [6.519, 9.632, 10.86], [2.228, 7.192, 6.019], [10.105, 8.544, 11.523], [4.264, 2.882, 6.18], [7.805, 0.562, 6.234], [8.265, 0.832, 7.779], [10.057, 1.04, 11.524], [5.38, 3.359, 9.891], [7.91, 3.624, 10.098], [6.435, 10.212, 6.23], [4.238, 3.925, 7.438], [1.492, 6.316, 11.834], [4.31, 6.599, 7.318], [1.544, 6.534, 10.196], [3.308, 7.849, 7.028], [1.445, 3.359, 11.166], [1.166, 7.714, 9.117], [9.947, 0.891, 9.915], [7.058, 3.302, 5.917], [7.513, 8.524, 10.202], [2.692, 6.821, 12.788], [5.545, 3.432, 5.301], [0.199, 7.421, 7.814], [10.184, 10.047, 12.183], [10.164, 5.339, 17.713], [7.586, 9.154, 17.993], [4.212, 3.791, 22.178], [0.331, 3.794, 23.653], [6.114, 8.725, 19.591], [8.837, 3.848, 17.858], [5.628, 5.546, 21.696], [3.098, 5.541, 21.89], [2.772, 0.29, 23.701], [5.634, 4.914, 14.603], [6.876, 2.04, 23.279], [0.53, 5.639, 19.599], [8.35, 5.541, 21.891], [6.877, 9.04, 23.279], [1.711, 0.288, 19.94], [2.345, 9.158, 18.22], [6.24, 9.955, 15.723], [8.022, 7.29, 23.702], [5.581, 3.794, 23.651], [5.625, 2.044, 21.693], [4.43, 8.717, 15.925], [1.627, 9.039, 23.28], [5.77, 2.345, 14.786], [4.582, 5.489, 18.195], [1.627, 5.54, 23.281], [4.214, 7.291, 22.18], [10.01, 9.834, 17.95], [1.831, 7.363, 19.906], [1.627, 2.04, 23.279], [0.331, 0.294, 23.652], [1.823, 3.783, 19.726], [9.464, 3.791, 22.179], [9.463, 7.293, 22.179], [0.33, 7.296, 23.655], [0.376, 2.045, 21.695], [0.829, 5.441, 14.568], [9.609, 0.369, 20.046], [0.649, 8.991, 19.626], [6.011, 5.367, 19.574], [3.099, 9.04, 21.891], [4.963, 8.534, 17.95], [5.707, 1.313, 16.406], [8.022, 0.29, 23.701], [0.564, 7.867, 16.392], [0.72, 2.09, 19.651], [7.186, 4.888, 17.124], [2.772, 7.288, 23.703], [3.098, 2.043, 21.89], [3.991, 0.161, 16.741], [8.349, 9.042, 21.891], [1.334, 6.034, 16.265], [2.773, 3.79, 23.704], [4.568, 7.323, 20.135], [9.463, 0.292, 22.178], [7.01, 0.196, 19.849], [5.944, 2.063, 19.579], [4.424, 0.392, 19.711], [4.212, 0.292, 22.178], [5.58, 0.295, 23.651], [0.378, 5.546, 21.696], [8.349, 2.042, 21.889], [5.58, 7.294, 23.654], [3.356, 7.272, 18.522], [0.377, 9.044, 21.695], [2.289, 1.82, 18.105], [4.924, 2.498, 17.829], [6.878, 5.54, 23.28], [5.628, 9.044, 21.696], [9.857, 7.341, 20.019], [4.586, 3.668, 20.07], [8.023, 3.79, 23.703], [3.229, 3.844, 18.245], [10.028, 2.133, 18.039], [8.881, 9.229, 15.413], [2.132, 3.856, 16.492], [7.176, 3.677, 19.389], [0.806, 0.317, 15.62], [4.5, 8.526, 13.942], [9.761, 3.897, 19.952], [1.506, 4.709, 12.04], [9.471, 3.37, 15.842], [0.771, 2.281, 16.255], [5.402, 6.313, 11.946], [2.115, 5.679, 18.206], [6.862, 5.703, 15.609], [6.321, 7.428, 15.971], [9.54, 4.659, 14.124], [3.065, 0.259, 18.535], [3.18, 7.211, 16.337], [8.435, 0.201, 18.66], [10.443, 9.459, 16.239], [7.45, 8.797, 16.255], [4.233, 7.551, 12.548], [7.064, 7.025, 19.584], [7.415, 1.446, 17.709]]}, "structure_after_r2SCAN": {"cell_angstrom": [10.5, 10.5, 29.0], "elements": "O Si Si O O Si Si O O Si O O Si O O O O O Si O O O O O O O O O Si O O Si O O O Si Si O O O Si O O O Si O O Si O O Si Si Si O Si O O O O Si O O Si Si Si O Si Si O O O O O O Hf O Hf Hf O O O O Hf Hf O Hf O O O O O O Hf Hf O O Hf Hf O O Hf O O Hf Hf O O O O Hf Hf O O Hf O O Hf O O O O O Hf O O Hf O Hf O Hf O O O O Hf O O O Hf O O O O Hf O O O O O O O O O In O O Ge O In Ge O Ge Ge Ge Ge O O", "tags": "01110100000101101000111101010101000000001111011110100011100101011101100111221122212122111222121122112212222111121121112212121211122222121122112111111111111111111111111", "positions_angstrom": [[0.079, 10.281, 7.648], [5.802, 3.6, 13.488], [8.312, 3.379, 11.546], [0.693, 3.634, 9.759], [1.404, 2.57, 7.444], [6.767, 2.854, 9.12], [5.028, 10.358, 7.012], [2.867, 2.865, 5.334], [10.083, 4.404, 7.668], [9.795, 4.608, 6.056], [2.537, 8.238, 8.416], [6.883, 1.331, 9.65], [1.362, 2.436, 5.823], [8.598, 8.025, 11.304], [4.688, 0.978, 10.945], [9.0, 10.304, 5.489], [9.524, 4.334, 11.929], [5.268, 10.115, 8.592], [1.043, 3.939, 8.244], [8.203, 4.44, 5.705], [8.472, 9.208, 9.047], [6.612, 7.247, 9.618], [8.683, 1.824, 11.95], [0.424, 8.765, 10.093], [4.459, 1.349, 6.709], [0.783, 2.024, 11.903], [0.972, 0.906, 5.432], [4.234, 8.088, 10.659], [0.024, 10.211, 6.011], [0.308, 7.291, 12.296], [4.045, 9.175, 6.479], [4.425, 2.593, 10.972], [6.815, 3.069, 7.488], [0.403, 8.743, 5.489], [2.076, 5.134, 7.849], [9.358, 0.05, 8.7], [3.682, 5.298, 8.071], [0.218, 3.483, 5.296], [10.279, 6.094, 5.606], [7.656, 1.917, 5.37], [5.192, 6.775, 10.284], [8.307, 6.107, 14.536], [7.14, 3.754, 12.618], [2.897, 2.828, 10.602], [0.621, 7.326, 6.23], [4.303, 5.622, 9.553], [4.615, 3.253, 12.452], [5.778, 0.218, 10.01], [6.55, 9.568, 10.836], [2.228, 7.192, 6.019], [10.125, 8.529, 11.506], [4.264, 2.882, 6.18], [7.805, 0.562, 6.234], [8.265, 0.832, 7.779], [10.032, 1.033, 11.527], [5.355, 3.271, 9.829], [7.918, 3.612, 9.981], [6.435, 10.212, 6.23], [4.238, 3.925, 7.438], [1.518, 6.284, 11.797], [4.31, 6.599, 7.318], [1.538, 6.512, 10.163], [3.308, 7.849, 7.028], [1.451, 3.307, 11.128], [1.169, 7.71, 9.106], [9.938, 0.885, 9.92], [7.058, 3.302, 5.917], [7.553, 8.48, 10.161], [2.744, 6.838, 12.695], [5.545, 3.432, 5.301], [0.199, 7.421, 7.814], [10.155, 10.035, 12.175], [10.326, 5.306, 17.386], [7.746, 9.085, 17.639], [4.366, 3.744, 21.819], [0.484, 3.746, 23.294], [6.284, 8.664, 19.255], [8.994, 3.818, 17.569], [5.781, 5.498, 21.336], [3.252, 5.493, 21.531], [2.926, 0.242, 23.342], [5.628, 4.898, 14.483], [7.029, 1.993, 22.92], [0.697, 5.608, 19.249], [8.503, 5.494, 21.532], [7.03, 8.992, 22.92], [1.859, 0.241, 19.597], [2.502, 9.134, 17.862], [6.388, 9.932, 15.404], [8.175, 7.242, 23.344], [5.735, 3.746, 23.292], [5.778, 1.996, 21.334], [4.531, 8.748, 15.65], [1.781, 8.991, 22.921], [5.923, 2.335, 14.512], [4.735, 5.454, 17.822], [1.78, 5.492, 22.922], [4.367, 7.244, 21.821], [10.151, 9.834, 17.579], [1.986, 7.341, 19.555], [1.78, 1.993, 22.92], [0.484, 0.246, 23.293], [1.984, 3.746, 19.387], [9.617, 3.744, 21.82], [9.616, 7.245, 21.82], [0.484, 7.248, 23.296], [0.53, 1.997, 21.336], [0.862, 5.444, 14.298], [9.753, 0.315, 19.69], [0.792, 8.955, 19.254], [6.177, 5.314, 19.183], [3.253, 8.992, 21.532], [5.103, 8.522, 17.648], [5.884, 1.284, 16.093], [8.176, 0.242, 23.342], [0.701, 7.836, 16.14], [0.889, 2.052, 19.304], [7.311, 4.93, 16.933], [2.925, 7.24, 23.344], [3.252, 1.995, 21.531], [4.145, 0.174, 16.446], [8.502, 8.994, 21.532], [1.51, 6.013, 15.945], [2.926, 3.743, 23.345], [4.735, 7.26, 19.785], [9.616, 0.244, 21.818], [7.162, 0.137, 19.501], [6.104, 2.015, 19.245], [4.564, 0.378, 19.386], [4.365, 0.244, 21.819], [5.734, 0.248, 23.292], [0.531, 5.498, 21.337], [8.502, 1.995, 21.53], [5.734, 7.247, 23.295], [3.512, 7.238, 18.188], [0.53, 8.997, 21.336], [2.453, 1.794, 17.773], [5.103, 2.479, 17.498], [7.031, 5.492, 22.921], [5.781, 8.997, 21.337], [10.014, 7.308, 19.661], [4.74, 3.638, 19.715], [8.176, 3.742, 23.344], [3.387, 3.807, 17.901], [10.212, 2.122, 17.693], [9.024, 9.161, 15.055], [2.25, 3.828, 16.161], [7.342, 3.609, 19.095], [0.936, 0.281, 15.251], [4.526, 8.678, 13.678], [9.92, 3.854, 19.602], [1.618, 4.67, 11.966], [9.544, 3.323, 15.563], [0.896, 2.251, 15.9], [5.449, 6.356, 11.875], [2.282, 5.636, 17.884], [6.902, 5.698, 15.404], [6.391, 7.427, 15.675], [9.569, 4.656, 13.915], [3.219, 0.232, 18.202], [3.331, 7.189, 16.013], [8.579, 0.134, 18.307], [10.583, 9.419, 15.882], [7.583, 8.749, 15.894], [4.252, 7.599, 12.375], [7.23, 6.971, 19.254], [7.591, 1.4, 17.372]]}, "run_times": ["melt and quench of 2 cells with the learned potential PET-MAD, 64 runs (167 atoms): 2,345 to 8,513 s each on 4 vCPUs (AMD EPYC, Intel Xeon).", "r²SCAN relaxation, 126 runs (167 atoms): 116 to 744 s each on 16 vCPUs (AMD EPYC, Intel Xeon).", "HSE06 single point, 4 runs (167 atoms): 436 to 985 s each on 16 vCPUs (AMD EPYC, Intel Xeon).", "r²SCAN relaxation (167 atoms): 988 s on 16 vCPUs (Intel Xeon)."]}